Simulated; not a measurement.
{"formula": "Os2Al3", "space_group": "I4/mmm", "property": "surface energy and work function", "of": {"face": "(1 0 1)", "termination": "half a plane of Al, with Al at 0.59 Å and Os at 1.19 Å beneath it as cut"}, "method": {"name": "r²SCAN on a slab", "program": "dft", "known_error": "In our r²SCAN tests, work functions were 0.2 eV too low on average and up to 0.7 (37 faces of 16 crystals), and five elements' mean surface energies within 21% of measurement; compounds' are untested."}, "notes": ["The surface stress is rough: in our test on one face of a metal, it went from 0.8 to 1.9 N/m with the mesh and the thickness.", "The cut leaves half of one plane on each side, and a face that ends in a whole plane can have very different values.", "The cut breaks 35.5 Os–Al (2.53 to 2.67 Å), 22.2 Al–Al (2.68 to 3.11 Å) and 8.9 Os–Os (3.11 Å) bonds per nm², for the two new faces together.", "The slab is bare and stoichiometric. A learned potential (PET-OMat) chose its cut and starting positions, from which r²SCAN relaxed it. A reconstruction may have been missed, and no other thickness was tried.", "The values leave out spin–orbit coupling."], "structure": {"cell": {"a": 3.106, "c": 14.168}, "sites": [["Os", "4e", 0, 0, 0.3933], ["Al", "2a", 0, 0, 0], ["Al", "4e", 0, 0, 0.1958]], "relaxed_in": "r²SCAN", "starting_structure": "a calculated one from the Materials Project", "slab": {"atoms": 50, "thickness_A": 15.2, "surface_cell": {"a": 6.21, "b": 7.42, "gamma": 102.1}}}, "values": {"surface_energy_J_per_m2": 2.7, "work_function_eV": 4.42, "tensile_surface_stress_averaged_over_directions_N_per_m": 3.0, "outer_atoms_move_out_from_slab_middle_A": {"Al": -0.37}}, "ground_state": {"method": "r²SCAN", "program": "dft", "energy_above_hull_meV_per_atom": 12, "magnetic_order": "none"}, "notes_on_the_results": {"notes": ["Another cut of this face gives 2.85 J/m², as the mean of its two sides.", "The remaining notes are on the crystal's structure and ground state.", "Spin–orbit coupling takes the ground state's density of states at the Fermi level from 0.29 to 0.36 per eV per atom."]}, "run_times": {"this_property": ["The learned potential PET-OMat, first guess at the structure, which DFT may not use (5 atoms): 9 s on 4 vCPUs (AMD EPYC).", "The learned potential PET-OMat, screening and relaxations of candidate slabs, 3 runs (at most 112 atoms): from 41 s (1 face) to 2.1 min (14 faces) on 16 vCPUs (AMD EPYC), summing to 3.5 min.", "r²SCAN relaxation in a fixed cell, 4 runs (cell with vacuum): from 7 s (10 atoms, 144 k-points, 4 steps) to 53 s (50 atoms, 30 k-points, 8 steps) on 16 vCPUs (AMD EPYC), summing to 2.1 min.", "r²SCAN single point, 4 runs: from 13 s (10 atoms, 324 k-points, cell with vacuum) to 33 s (5 atoms, 3,240 k-points) on 4 vCPUs, summing to 1.8 min.", "r²SCAN single point, 4 runs: from 22 s (10 atoms, 1,584 k-points) to 95 s (50 atoms, 72 k-points, cell with vacuum) on 16 vCPUs, summing to 4.3 min.", "Together these used 2.8 vCPU-hours.", "These runs were for 4 cuts of its faces together."]}}